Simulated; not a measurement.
{"film": "amorphous In–W–Zn oxide (In:W:Zn = 3:1:2)", "defect": "one added H", "series": "Added H atoms in amorphous In–W–Zn oxide (In:W:Zn = 3:1:2), from site to site", "method": "Plane-wave PAW DFT in our DFT code, at the one k-point (¼, ¼, ¼) and at the film's own fixed lattice. r²SCAN found the structures, with the middle of a smooth cutoff at 330 eV in the searches and then at 540 eV. HSE06, DD-PBE0 and HISS are single points at those structures, at 510 eV. DD-PBE0 has 1/ε∞ = 0.254 of exact exchange, by the film's calculated ε∞, and HISS is a double range-separated hybrid. An even number of electrons was relaxed without spin, and then tested for a lower magnetic state in r²SCAN, but in the hybrids' single points only at saddles with a narrow gap, and where W has about a fifth or more of r²SCAN's highest filled level. \"HSE06, relaxed\" is no single point, but has each structure converged again in HSE06. At each charge DFT relaxed starting structures about the site, and for a full shell that stayed there a learned potential proposed more. The lowest form at the site was taken, which needn't be the lowest in the cell. Where hops were searched, it then settled, step by step, into any lower minimum that it reaches with its electrons kept, either over less than 0.2 eV or, if that minimum is no hop away, by a way no higher than its lowest hop. Values are for the settled form unless they say otherwise. No search was made for single electrons on one or two W ions, which r²SCAN may not hold. H was searched throughout one sphere, of radius 3.5 Å about an O, so its forms lie at different places. At +1 it's a hydroxyl. At −1 it was searched as H⁻ on metal, and separately as a hydroxyl beside two electrons that metals trap within 4.2 Å of the H, and a level takes the lower of those in each method unless it says otherwise. That second search mostly began by drawing two metals together as the O between them made way, or by making room for a lone pair on any Sn, Sb or Ge. It had no learned potential, hops or settling, so how fast its form arises is unknown, and charge 0 wasn't started from it. A formation energy has the Fermi level at the conduction edge, counts O from ½O₂ and H from ½H₂ at rest, and has Kumagai and Oba's correction for a charge's images. A level (q/q′) is the Fermi level at which those charges tie. Levels are counted from the same method's conduction edge in the perfect cell, with its atoms at rest, so a negative one is in the gap and a positive one in the band. That edge is at Γ, from a 2×2×2 mesh. Electrons that spread over more than a quarter of the atoms are the band's, and give no value. Atoms' shares and charges, lengths and harmonic wavenumbers are r²SCAN's. A free energy adds the ideal gas and three modes for each atom that comes or goes, and no other change in the film's vibrations or edges. To see whether the glass itself had relaxed, each full shell's form was undone, with any missing O put back in the best of up to 25 holes. A form one hop away wasn't, and may include such a gain. It's the end of one of the lowest few hops, and others may end lower. A metal counts as bonded to O and to H within 2.65 and 2.45 Å for In, 2.55 and 2.25 Å for W and 2.5 and 2.25 Å for Zn. A bond to O is broken or made if it passes that by 0.15 Å on both sides. Coordinates are in Å from the O, the vacant site, the H or the middle of two H.", "film's_making": "The film is modelled by 6 cubic and periodic cells of 155 atoms, with no surface and no hydrogen of their own. They're fully oxidised (In at +3, W at +6, Zn at +2), so no cation dopes them, and they have no carriers. A learned potential cooled each from a melt, at 30 K/ps from 1,900 to 700 K, at no pressure. Its cations began mixed at random, and cells so small can't show whether they would separate. r²SCAN relaxed the cells to zero pressure, though a cube keeps a shear stress, mostly of 1 to 2 GPa, and aged them: it put a vacancy (neutral, and +2) or a proton at each O, or a hydride beside each metal atom, relaxed, undid that and relaxed again, and kept forms that were over 0.04 eV lower with no O–O or metal–metal bond. A wider search can still find lower ones. A sputtered or ALD film isn't made so, and its structure may differ.", "known_errors": "A random sample of defects was repeated, across some tens of amorphous oxides of In or Sn with various other cations. At the same structures, 34 r²SCAN levels differed in VASP by 0.03 eV, and 70 formation energies by 0.05 (root mean squares; 2 and 4% of the gap). From each method's conduction edge, 136 levels lay on average 0.53 eV higher in r²SCAN than in the RPA with G₀W₀'s edge, and 0.38 higher in HSE06 (20 and 14% of G₀W₀'s gap). DD-PBE0's and HISS's differed from the RPA's by 2 and 4% of it (root mean squares), though their gaps are 19 and 23% wider. None of those was a one-electron level, or that of a hydroxyl's own search. At 16 sites in ten oxides with other cations than In, Ga and Zn, about 50% more starts were added to r²SCAN's search for a hydroxyl at −1. Fourteen kept their energy within 0.05 eV. One came out 0.09 eV higher, and one 0.74 lower, which lowers its level by about a third of r²SCAN's gap. The following tests are of the same methods in amorphous In–Ga–Zn oxides. At 34 sites r²SCAN's search was repeated with twice the effort and another seed. Of their 60 forms, 49 kept their energy within 0.05 eV. Seven came out lower, by up to 0.4 eV (about 30% of r²SCAN's gap), and four higher, by up to 0.75. Forms in five compositions were relaxed again in cells eight times as large, in r²SCAN at the lower cutoff and with no new search. Some bare vacancies then gave their electrons to the band, and fell by 0.4 to 1.5 eV (30% of r²SCAN's gap or more), so the small cell can hold forms that a film wouldn't. They were all three neutral ones whose filled level lay within 0.3 eV of the conduction edge, three of 13 from there to 0.7, and seven of nine at +1 within 0.6, but none of 13 deeper forms. With electrons kept at the defect, 39 levels moved by 0.05 eV (root mean square; 4% of that gap), and 81 formation energies by 0.06, but 20 others, in which more than five atoms move over 0.5 Å, by 0.18 (15%). Those tests were made before the hydroxyl was searched at −1. With about twice the starts its energy stayed within 0.05 eV at 17 of 24 sites, fell at six, by up to 0.3 eV (about 25% of r²SCAN's gap), and rose at one, by 0.4. A site then also starts from the whole cell's other minima, which lowered about one in eight, by a median of 0.3 eV and up to 1.2. Others may be missed by as much. In cells eight times as large, 20 forms with two electrons trapped beside one H were relaxed again too. Five of the nine whose filled level lay over r²SCAN's conduction edge or within 0.3 eV of it gave them to the band, but none of 11 deeper ones. With their electrons kept, their levels moved by 0.05 eV (root mean square; 3% of r²SCAN's gap). With the hydroxyl, 13 r²SCAN levels differed in VASP by 0.02 eV (2% of the gap), and 11 lay on average 0.57 eV over the RPA's, HSE06's 0.36 over, DD-PBE0's 0.04 under and HISS's 0.06 over (19, 12, 1 and 2% of G₀W₀'s gap). The correction for images puts its whole charge at the H, which by a model of two point charges lowers its level by about 0.02 eV.", "lab_check": "Nothing that this method gives for defects in this film has been checked against measurements. Against six measured amorphous oxides with Sn or Mg, HSE06's gaps were on average 31% too narrow, and HISS's and DD-PBE0's 12 and 15% off (root mean squares). What follows is of the same method in oxides of In, Ga and Zn alone. We found no measured thermodynamic level or formation energy of this defect in an amorphous film, so those and their trends with composition are unchecked. r²SCAN and HSE06 make H a shallow donor in crystalline ZnO, In₂O₃ and β-Ga₂O₃, as H or muonium is observed to be, while DD-PBE0 and HISS put its (+1/−1) level 0.3 eV under β-Ga₂O₃'s conduction edge. In dense amorphous InGaZnO₄ each method makes the lowest H⁺ stabler than the lowest H⁻ up to the conduction edge, in all eight cells, and in HSE06 no neutral atom was stable at any of 58 sites, as measured carriers and muons imply. A hydroxyl beside two trapped electrons, which was searched after that check, is stabler than the cell's lowest H⁺ at the edge in one of them in DD-PBE0 and HISS, and in none in r²SCAN or HSE06. With no bar set, H⁻'s filled level there (at the 50 or so sites where it stood out from the valence band) was on average 27% shallower in HSE06 than a measured state that grows with H but may be OH's, and 3 to 6% deeper in HISS and DD-PBE0. Five of hydrogen's harmonic wavenumbers in crystalline ZnO and In₂O₃ were 5.3% from measured ones in r²SCAN (root mean square, with the stretches' anharmonicity taken out), which just misses our bar of 5%. HSE06's gap of amorphous InGaZnO₄ is 21% under measured ones, and DD-PBE0's and HISS's are 8 to 9% over.", "cell": {"atoms": "In30 W10 Zn20 O95", "side_Å": 12.61, "film's_density_g/cm³": 6.67}, "site": "cell 3, site 93, an O that was chosen at random, apart from its cell's others", "cell's_gap_eV": {"r²SCAN": 1.84, "HSE06": 2.94, "DD-PBE0": 3.7, "HISS": 3.83, "HSE06, relaxed": 3.01}, "calculated_static_permittivity_in_the_correction": 18.7, "charges": [{"charge": "+1", "starting_structures": "55, of which 5 went to another place or bonding", "hydrogen_is": "a hydroxyl", "hydrogen": [{"nearest_O_Å": 1.012, "next_O_Å": 1.54, "between_those_O_Å": 2.54, "nearest_O's_metals": "Zn at 1.92 Å (4 O), Zn at 2.08 Å (4 O), Zn at 2.12 Å (5 O)", "Bader_charge_e": 0.63}], "from_the_chosen_site_Å": 4.03, "film's_change": {"furthest_move": "Zn by 1.44 Å", "move_over_0.5_Å": "3 Zn and 2 O", "bonds_broken": "2 In–O and 2 Zn–O", "bonds_made": "1 In–O and 4 Zn–O"}, "atoms_within_3.5_Å_xyz": "H 0.00 0.00 0.00; O -0.66 -0.60 -0.48; O 0.89 0.77 1.00; Zn -0.61 -0.46 -2.39; Zn -2.50 -0.47 0.49; Zn -0.43 2.26 1.30; Zn -0.29 -2.63 -0.03; O -1.77 0.93 1.85; In -0.06 -0.22 2.71; O 0.08 -2.22 1.87; In 2.76 0.98 0.18; O 0.14 3.34 -0.21; O -2.01 -2.56 -1.05; O 0.90 -1.56 -2.97", "H's_wavenumbers_cm⁻¹": [2767, 1254, 1104], "formation_energy_eV": {"r²SCAN": -0.98, "HSE06": -0.82, "DD-PBE0": -0.48, "HISS": -0.5, "HSE06, relaxed": -0.79}, "of_which_the_images'_correction_in_r²SCAN_eV": 0.05}, {"charge": "0", "searched_without": "any start from the hydroxyl beside trapped electrons, which with one electron may be a form too, and the lowest", "starting_structures": "2, of which 1 trapped their charge elsewhere in the film and 1 gave electrons to the conduction band", "no_form": "r²SCAN found none here, and the hybrids weren't tried."}, {"charge": "−1", "searched_as": "H⁻ on metal", "starting_structures": "45, of which 4 went to another place or bonding and 6 gave electrons to the conduction band", "hydrogen_is": "H on metal", "hydrogen": [{"nearest_O_Å": 2.649, "its_metals": "Zn at 1.65 Å (3 O), In at 1.89 Å (5 O)", "Bader_charge_e": -0.4}], "from_the_chosen_site_Å": 2.04, "film's_change": {"furthest_move": "O by 1.06 Å", "move_over_0.5_Å": "16 O, 4 Zn, 1 In and 1 W", "bonds_broken": "4 In–O and 5 Zn–O", "bonds_made": "4 In–O and 5 Zn–O"}, "atoms_within_3.5_Å_xyz": "H 0.00 0.00 0.00; Zn 1.06 0.11 -1.25; In -0.07 1.59 1.02; O -0.16 1.07 -2.42; O -0.08 0.16 2.69; O -2.45 -1.06 0.49; O 1.59 -1.83 -1.41; O 2.04 1.76 0.90; O -2.34 1.58 1.20; O -0.98 -1.92 -2.26; O -0.39 3.08 -0.59; In -2.07 -0.43 2.42; In -3.24 0.66 -0.47; O 2.94 0.71 -1.45; Zn 2.88 -1.79 -0.01; Zn 1.48 -1.25 2.83", "H's_wavenumbers_cm⁻¹": [1532, 1118, 585], "highest_filled_Kohn–Sham_level_with_over_8%_on_H,_where_near_or_over_the_valence_edge_eV": {"HSE06": -2.85, "DD-PBE0": -3.6, "HISS": -3.67, "HSE06, relaxed": -2.92}, "formation_energy_eV": {"r²SCAN": 0.62, "HSE06": 0.48, "DD-PBE0": 0.13, "HISS": 0.08, "HSE06, relaxed": 0.45}, "a_lower_form_one_hop_away": {"hop": "from H on metal to a hydroxyl", "barrier_in_r²SCAN_eV": 1.11, "formation_energy_eV": {"r²SCAN": 0.31, "HSE06": 0.08, "DD-PBE0": -0.27, "HISS": -0.21, "HSE06, relaxed": 0.05}}}, {"charge": "−1", "searched_as": "a hydroxyl beside two trapped electrons", "starting_structures": "97, of which 28 gave electrons to the conduction band, 12 went to another place or bonding and 8 trapped their charge elsewhere in the film", "hydrogen_is": "a hydroxyl", "hydrogen": [{"nearest_O_Å": 0.978, "next_O_Å": 2.02, "between_those_O_Å": 2.91, "nearest_O's_metals": "Zn at 1.97 Å (5 O), In at 2.15 Å (5 O)", "Bader_charge_e": 0.6}], "trapped_electrons": {"of_the_highest_filled_level": "In with 4 O has 30% (and gains 0.82 e), In with 5 O has 11% (and gains 0.23 e)", "closest_of_those_metals": "In–In at 2.97 Å, against 3.77 in the perfect film"}, "from_the_chosen_site_Å": 2.1, "film's_change": {"furthest_move": "O by 2.01 Å", "move_over_0.5_Å": "15 O, 3 Zn and 2 In", "bonds_broken": "5 In–O and 2 Zn–O", "bonds_made": "4 In–O and 4 Zn–O"}, "atoms_within_3.5_Å_xyz": "H 0.00 0.00 0.00; O 0.84 0.50 0.05; O -1.94 -0.25 0.48; Zn 1.49 0.90 -1.76; O -0.50 -1.01 -2.29; In 0.45 2.42 0.93; O -0.30 -2.59 -0.48; O -0.15 1.94 -2.12; In -1.59 0.47 2.43; O 2.15 -1.31 -1.55; O 0.40 1.07 2.75; O -1.72 2.32 1.18; In -2.75 1.53 -0.44; In -2.43 -2.05 -0.38; O 2.11 -2.24 1.07; W 0.78 -2.28 -2.22; Zn 3.21 -0.68 -0.02; Zn 1.83 -0.40 2.89", "H's_wavenumbers_cm⁻¹": [3503, 946, 778], "trapped_electrons'_Kohn–Sham_level_eV": {"r²SCAN": -1.05, "HSE06": -1.65, "DD-PBE0": -2.36, "HISS": -2.1, "HSE06, relaxed": -1.74}, "formation_energy_eV": {"r²SCAN": -0.12, "HSE06": -0.38, "DD-PBE0": -0.72, "HISS": -0.52, "HSE06, relaxed": -0.43}, "of_which_the_images'_correction_in_r²SCAN_eV": 0.02, "relaxed_at_+1,_in_r²SCAN_at_the_lower_cutoff": {"over_the_form_given_at_+1_eV": 1.07, "film's_furthest_atom_from_its_first_place_Å": 1.77}}], "level_(+1/−1)_from_the_conduction_edge_eV": {"r²SCAN": 0.43, "HSE06": 0.22, "DD-PBE0": -0.12, "HISS": -0.01, "HSE06, relaxed": 0.18}, "that_level_with_each_form_at_−1_eV": {"searched as H⁻ on metal": {"r²SCAN": 0.8, "HSE06": 0.65, "DD-PBE0": 0.31, "HISS": 0.29, "HSE06, relaxed": 0.62}, "searched as a hydroxyl beside two trapped electrons": {"r²SCAN": 0.43, "HSE06": 0.22, "DD-PBE0": -0.12, "HISS": -0.01, "HSE06, relaxed": 0.18}}, "that_level_with_the_lower_forms_one_hop_away_eV": {"r²SCAN": 0.43, "HSE06": 0.22, "DD-PBE0": -0.12, "HISS": -0.01, "HSE06, relaxed": 0.18}, "stable_charge_at_the_conduction_edge,_before_any_hop": {"r²SCAN": "+1", "HSE06": "+1", "DD-PBE0": "−1", "HISS": "−1", "HSE06, relaxed": "+1"}, "those_methods_agree_on_it": false, "notes": ["At charge +1, it settled outside the places or the bonding that were searched, and the values are for where it went.", "At charge +1, the film doesn't go back once the defect is undone, but in r²SCAN stays 0.47 eV over where it began.", "In the first form at −1, the film doesn't go back once the defect is undone, but in r²SCAN stays 0.08 eV over where it began.", "In the second form at −1, the film doesn't go back once the defect is undone, but in r²SCAN stays 0.08 eV over where it began."], "note_on_the_runs": "A run of rough relaxations has up to four, with the time of all and the steps of the longest.", "run_times": ["rough r²SCAN relaxations of a search, in our DFT code, 59 runs (155 to 156 atoms): 81 to 1,508 s each on 4 vCPUs (AMD EPYC, Intel Xeon).", "relaxations with a learned potential, and not DFT, 2 runs (156 atoms): 3 to 5 s each on one shared H100.", "r²SCAN relaxation and single point, in our DFT code, 7 runs (155 to 156 atoms): 223 to 585 s each on 8 vCPUs (AMD EPYC, Intel Xeon).", "single points in HSE06, DD-PBE0, HISS, with the search for lower states, in our DFT code, 4 runs (155 to 156 atoms): 42 to 62 s each on one H100.", "HSE06 relaxation and single point, in our DFT code, 4 runs (155 to 156 atoms): 24 to 26 s each on one H100.", "r²SCAN force constants by finite differences, in our DFT code, 3 runs (156 atoms): 301 to 673 s each on 8 vCPUs (AMD EPYC, Intel Xeon).", "the molecule H₂ in each method, in our DFT code (2 atoms): 42 s on one H200.", "single points in r²SCAN, HSE06, DD-PBE0, HISS, with the search for lower states, in our DFT code (155 atoms): 117 s on one H100.", "single points in HSE06, with the search for lower states, in our DFT code (155 atoms): 39 s on one H100."]}